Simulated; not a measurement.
{"property": "how strain changes a point defect's energies", "host": "fcc Ag", "formula": "Ag", "defect": "Ta on a site of Ag", "symbol": "Ta_Ag", "method": "Plane-wave PAW DFT, in a supercell of 108 sites with 6×6×6 k-points, Methfessel–Paxton smearing of 0.2 eV and the defect's own symmetry, at 0 K and without vibrations, dispersion or spin–orbit coupling. It started on that site and was rattled and relaxed, and no other site was searched. PBEsol relaxed the atoms to 0.005 eV/Å without strain, and to 0.01 at each strain of the series. r²SCAN and RPBE each moved the atoms again, without strain. Each method has its own lattice and elastic constants, and its cutoff's middle is 390 eV in PBEsol, 450 eV in r²SCAN and 390 eV in RPBE. Each relaxed cell was searched for lower electronic states of that symmetry. A strained one starts from the unstrained structure and magnetic order, so another form may come lower under strain. Dipoles come from the stress less the perfect supercell's, averaged over the defect's own symmetry.", "known_error": "On about 4×4×4 k-points the main method (PBEsol, or RPBE in Fe, Co and Ni) missed 63 measured volumes of solutes and vacancies in elemental metals by just over 25% of their mean size on average, with every clear sign right, which narrowly fails a mark that was set beforehand. It was worst in iron and for both vacancies that were checked, whose contractions came out about twice the measured ones. No compound was checked. The series' departures from straight lines depend on the k-mesh, and are unsure.", "definitions": "Strain and stress are positive in tension. The conventional cell's a lies along x and its b in the plane of x and y, and tensors are listed as xx, yy, zz, yz, xz and xy. The elastic dipole is minus the formation energy's slope in the strain, with the atoms' chemical potentials fixed. The relaxation volume is that energy's slope in the pressure, where 1 Å³ is 6.24 meV/GPa. It's the crystal's change of volume at a fixed number of sites. An atom's listed neighbours are only its nearest, and may leave out bonds that are over about a tenth longer. Under biaxial strain the crystal is a film on the named plane with a free face, and under uniaxial stress a bar along the named direction with free sides, both by linear elasticity.", "notes": ["In this host even 6×6×6 k-points leave a solute's relaxation volume somewhat uncertain. "], "host_crystal": {"space_group": "Fm-3m", "a_b_c_Å": {"PBEsol": [4.054, 4.054, 4.054], "r²SCAN": [4.105, 4.105, 4.105], "RPBE": [4.211, 4.211, 4.211]}, "volume_per_atom_Å3": {"PBEsol": 16.65, "r²SCAN": 17.29, "RPBE": 18.67}, "bulk_modulus_GPa": {"PBEsol": 119, "r²SCAN": 103, "RPBE": 74}, "elastic_constants_in_PBEsol_GPa": {"C11": 144, "C12": 106, "C44": 53}}, "structure_in_PBEsol": {"point_group_within_0.04_Å": "m-3m", "in_words": "One Ta has 12 Ag at 2.85 Å, and lies on a site of Ag, which in the perfect crystal has 12 neighbours at a mean 2.87 Å.", "nearest_atoms_Å": ["Ta 0.00 0.00 0.00", "Ag 0.00 -2.02 2.02", "Ag -2.02 2.02 0.00", "Ag -2.02 0.00 2.02", "Ag 0.00 2.02 2.02", "Ag 2.02 -2.02 0.00", "Ag -2.02 0.00 -2.02", "Ag 0.00 2.02 -2.02", "Ag 2.02 2.02 0.00", "Ag 2.02 0.00 -2.02", "Ag -2.02 -2.02 0.00", "Ag 2.02 0.00 2.02", "Ag 0.00 -2.02 -2.02"]}, "change_in_the_cell's_moment_μB": {"PBEsol": 0.0, "r²SCAN": 1.3, "RPBE": 0.0}, "guest's_moment_μB": {"PBEsol": 0.0, "r²SCAN": 0.8, "RPBE": 0.0}, "Bader_charges_and_volumes_in_PBEsol": "Ta +1.18 e and 15.5 Å³", "elastic_dipole_eV": {"PBEsol": [0.7, 0.7, 0.7, 0.0, 0.0, 0.0], "r²SCAN": [0.2, 0.2, 0.2, 0.0, 0.0, 0.0], "RPBE": [-0.9, -0.9, -0.9, 0.0, 0.0, 0.0]}, "relaxation_volume_Å3": {"PBEsol": 1.0, "r²SCAN": 0.3, "RPBE": -1.9}, "slopes_of_the_formation_energy": {"meV_per_%_of_biaxial_strain": {"(1 1 1)": {"PBEsol": -8, "r²SCAN": -2, "RPBE": 10}}, "meV_per_%_of_strain_under_uniaxial_stress": {"[1 0 0]": {"PBEsol": -1, "r²SCAN": 0, "RPBE": 1}}}, "agreement_of_the_methods": "Each of the defect's volumes and slopes has 3 methods. Of the 2 that aren't close to zero, they differ on the sign of 2 (the volume of the defect and the biaxial slope for the defect on (1 1 1)), and their range is a median 166% of the largest size.", "series_in_PBEsol": {"hydrostatic_pressure": {"volume_change_%": [-1.5, 0.0, 1.5], "pressure_GPa": [1.87, 0.0, -1.7], "defect": {"change_in_formation_energy_meV": [13, 0, -9], "mean_distance_from_Ta_to_its_12_nearest_Ag_Å": [2.842, 2.855, 2.868]}}, "biaxial_strain_on_(1 1 1)": {"strain_%": [-2.0, -1.0, 0.0, 1.0, 2.0], "stress_GPa": [-4.72, -2.18, 0.0, 1.84, 3.35], "volume_change_per_unit_strain": 1.12, "defect": {"change_in_formation_energy_meV": [22, 12, 0, -2, 2], "mean_distance_from_Ta_to_its_12_nearest_Ag_Å": [2.837, 2.846, 2.855, 2.865, 2.873]}}, "uniaxial_stress_along_[1 0 0]": {"strain_%": [-1.0, 0.0, 1.0], "stress_GPa": [-0.51, 0.0, 0.56], "volume_change_per_unit_strain": 0.15, "defect": {"change_in_formation_energy_meV": [0.0, 0, -3], "mean_distance_from_Ta_to_its_12_nearest_Ag_Å": [2.854, 2.855, 2.857]}}}, "run_times": ["PBEsol relaxation, in the DFT code (108 atoms): 111 s on 16 vCPUs (AMD EPYC 9755).", "PBEsol relaxation and search for lower states of the perfect supercell, in the DFT code (108 atoms): 148 s on 16 vCPUs (AMD EPYC).", "PBEsol relaxation and search for lower states, in the DFT code (108 atoms): 396 s on 16 vCPUs (Intel Xeon 6975P-C).", "PBEsol relaxations and searches for lower states under strain of the perfect supercell, in the DFT code, 2 runs (108 atoms): 435 to 941 s each on 16 vCPUs (AMD EPYC).", "PBEsol relaxations and searches for lower states under strain, in the DFT code, 2 runs (108 atoms): 883 to 1,353 s each on 16 vCPUs (Intel Xeon, Intel Xeon 6975P-C).", "PBEsol relaxations and searches for lower states under strain of the perfect supercell, in the DFT code, in which at least one calculation stopped for want of memory (108 atoms): 2,046 s on 16 vCPUs (AMD EPYC).", "PBEsol relaxations and searches for lower states under strain of the perfect supercell, in the DFT code (108 atoms): 1,536 s on 32 vCPUs (Intel Xeon).", "PBEsol relaxations and searches for lower states under strain, in the DFT code, in which at least one calculation stopped for want of memory (108 atoms): 432 s on 16 vCPUs (AMD EPYC).", "PBEsol relaxations and searches for lower states under strain, in the DFT code (108 atoms): 2,400 s on 32 vCPUs (AMD EPYC 9755).", "r²SCAN relaxation and search for lower states of the perfect supercell, in the DFT code (108 atoms): 431 s on 16 vCPUs (AMD EPYC).", "r²SCAN relaxation and search for lower states, in the DFT code (108 atoms): 2,257 s on 16 vCPUs (Intel Xeon).", "RPBE relaxation and search for lower states of the perfect supercell, in the DFT code (108 atoms): 187 s on 16 vCPUs (AMD EPYC).", "RPBE relaxation and search for lower states, in the DFT code (108 atoms): 489 s on 16 vCPUs (Intel Xeon)."]}